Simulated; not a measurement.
{"formula": "La2MgRu", "space_group": "Cmcm", "property": "relaxed structure and formation energy", "method": {"name": "r²SCAN+rVV10", "program": "dft", "known_error": "On layered crystals in our tests, it missed measured formation enthalpies by 0.08 eV per atom and volumes by 1.9% on average. Its competing phases and elements may have used any of our builds. Put on one zero, their energies agreed within 0.13 meV per atom in nine of ten, but about one magnetic run in fifty ended in another state."}, "notes": ["A learned potential took the relaxation's first steps, and DFT finished it. No distortion of lower symmetry was looked for, except any that an order of spins or orbitals brings, so the crystal may be unstable against one.", "The hull is built from a list of measured and predicted phases of these elements, in the same method. Most of those were relaxed by a learned potential and then loosely by DFT, which in a few left the potential's cell as it was.", "In our tests the cohesive energies of 22 transition metals missed by 0.4 eV per atom on average, and a compound carries its elements' errors in proportion.", "The states at the Fermi level are averaged over about 0.1 eV.", "The formation energy is relative to double hcp La, hcp Mg and hcp Ru.", "Our list of phases has no other structure of this formula, so none was compared."], "values": {"formation_energy_eV_per_atom": -0.167, "energy_above_hull_meV_per_atom": 81, "cohesive_energy_eV_per_atom": 4.41, "band_gap_eV": 0.0, "states_at_fermi_level_per_eV_per_atom": 0.72, "unenhanced_sommerfeld_coefficient_mJ_per_K2_per_mol_of_atoms": 1.69, "density_g_per_cm3": 5.74, "volume_Å3_per_atom": 29.14, "magnetic_order": "none", "dimensions_of_bonding": 2, "is_polar": false, "nearest_neighbours_Å": {"Mg–Ru": 2.72, "La–Ru": 2.77}, "neighbours": {"La": "3 Ru (2 at 2.77 and 1 at 3.19 Å, the nearest two 95° apart), 4 Mg (2 at 3.51 and 2 at 3.75 Å) and 4 La (1 at 3.61, 1 at 3.62 and 2 at 3.73 Å)", "Mg": "1 Ru at 2.72 Å and 4 La at 3.51 Å", "Ru": "1 Mg at 2.72 Å and 6 La (4 at 2.77 and 2 at 3.19 Å)"}, "shortest_distances_of_other_pairs_Å": {"Mg–Mg": 3.63}, "lowest_mixture_of_other_formulas": [{"formula": "La5Mg2Ru3", "space_group": "I2_13", "share_of_atoms": 0.5, "formation_energy_eV_per_atom": -0.26, "structure_is_by_analogy": true}, {"formula": "La2Ru", "space_group": "Pnma", "share_of_atoms": 0.3, "formation_energy_eV_per_atom": -0.296, "structure_is_from": "OQMD"}, {"formula": "LaMg3", "space_group": "Fm-3m", "share_of_atoms": 0.2, "formation_energy_eV_per_atom": -0.147, "structure_is_from": "the Materials Project"}], "energy_above_that_mixture_meV_per_atom": 81}, "structure": {"cell": {"a": 4.073, "b": 15.84, "c": 7.228}, "sites": [["La", "8f", 0, 0.1512, -0.0002], ["Mg", "4c", 0, 0.5113, 0.25], ["Ru", "4c", 0, 0.683, 0.25]], "relaxed_in": "r²SCAN+rVV10", "before_relaxation": {"source": "a calculated one from the Alexandria database", "space_group": "Cmcm", "cell": {"a": 4.123, "b": 15.64, "c": 7.341}, "sites": [["La", "8f", 0, 0.1503, 0.0003], ["Mg", "4c", 0, 0.5117, 0.25], ["Ru", "4c", 0, 0.6872, 0.25]]}}, "notes_on_the_results": {"notes": ["The strongest bonds, judged by their lengths, form layers, and the shortest contact between those is Mg–Mg at 3.63 Å.", "No lower state came from starting with parallel or opposed spins."]}, "run_times": {"relaxation_and_ground_state": ["The learned potential PET-MAD, first guess at the structure, which DFT may not use (8 atoms): 11 s on 4 vCPUs (AMD EPYC).", "r²SCAN+rVV10 single point, 8 runs (8 atoms): from 12 s (160 k-points, light settings) to 36 s (160 k-points, spin-polarised, light settings) on 4 vCPUs (AMD EPYC), summing to 2.9 min.", "r²SCAN+rVV10 single point, 4 runs: from 8 s (8 atoms, 400 k-points) to 28 s (16 atoms, 96 k-points, spin-polarised, light settings) on 16 vCPUs (AMD EPYC), summing to 66 s.", "r²SCAN+rVV10 relaxation (8 atoms, 200 k-points, 6 steps): 12 s on 16 vCPUs (AMD EPYC).", "r²SCAN+rVV10 single point with band energies (8 atoms, 240 k-points, bands at 229 k-points): 12 s on 16 vCPUs (AMD EPYC).", "Together these used 36 vCPU-minutes."]}}